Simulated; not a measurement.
{"formula": "KCO2N5", "space_group": "P2_1/c", "property": "orbital make-up of the electronic states", "method": {"name": "r²SCAN, with Löwdin's projections of the states", "program": "our DFT code", "known_error": "In our tests on 61 crystals, our DFT code and VASP agreed within 0.05 eV on a centre and 1 point on a share nine times in ten, but another choice of orbitals often changes a share by 10 to 60% of itself, and typically moves a centre by 0.1 eV, or by 0.3 for an early metal's d and 0.7 for a metal's p."}, "notes": ["Our DFT code projects the states on free atoms' orbitals, made orthogonal by Löwdin's method, and our own script averages over energy, so counts and shares are approximate.", "A shell's centre is the mean energy of the middle 80% of its filled states, over all its element's atoms, and its marks are the means around their 10% and 90% points. Its count includes its share of the bonds, so a formally empty shell has one too.", "What a shell has below the lowest energy that is counted, as in the 2s bands of N, O and F, is left out, so its count can be short.", "Energies are from the valence-band top, and states are counted down to −12 eV, or −17 for K 3p. A shell may have gaps between its marks, so its centre is a mean and needn't be a level. Weight in a distant band can pull a mark far out, and the centre too.", "The shares of the highest filled and the lowest empty state are means over any states that are degenerate with them. Those within 0.3 eV can differ, since a flatter band nearby can outweigh that state.", "The rest of the states lies in shells that aren't named, such as most elements' outer s, or in no orbital, as between the atoms. Most metals' empty p shells aren't projected on, so their neighbours' counts and shares take in part of that weight.", "The remaining notes are on the crystal's structure and ground state.", "The gap in r²SCAN is typically 20 to 30% too narrow, by our tests."], "structure": {"cell": {"a": 4.799, "b": 13.284, "c": 7.979, "beta": 96.53}, "sites": [["K", "4e", 0.159, 0.1351, 0.258], ["C", "4e", 0.4502, 0.6208, 0.7862], ["O", "4e", 0.2216, 0.1338, 0.8972], ["O", "4e", 0.3549, 0.5155, 0.3287], ["N", "4e", 0.1412, 0.6355, 0.948], ["N", "4e", 0.237, 0.7272, 0.9149], ["N", "4e", 0.2749, 0.5668, 0.8679], ["N", "4e", 0.3633, 0.0771, 0.8201], ["N", "4e", 0.4332, 0.7194, 0.8122]], "relaxed_in": "r²SCAN", "starting_structure": "a measured one from the Crystallography Open Database"}, "values": {"filled_shells": {"K 3p": {"electrons_per_atom": 6.0, "centre_eV": -10.62, "lower_mark_eV": -10.7, "upper_mark_eV": -10.5}, "C 2p": {"electrons_per_atom": 2.1, "centre_eV": -4.54, "lower_mark_eV": -9.7, "upper_mark_eV": -0.3}, "O 2p": {"electrons_per_atom": 4.4, "centre_eV": -2.93, "lower_mark_eV": -7.8, "upper_mark_eV": -0.6}, "N 2p": {"electrons_per_atom": 3.0, "centre_eV": -3.41, "lower_mark_eV": -8.6, "upper_mark_eV": -0.3}}, "shares_within_0.3_eV_of_the_valence_band_top_percent": {"N 2p": 67, "O 2p": 12, "C 2p": 8, "the rest": 13}, "shares_within_0.3_eV_of_the_conduction_band_bottom_percent": {"N 2p": 51, "O 2p": 46, "C 2p": 1, "the rest": 3}, "shares_of_the_highest_filled_state_percent": {"N 2p": 72, "O 2p": 8, "C 2p": 6, "the rest": 14}, "shares_of_the_lowest_empty_state_percent": {"N 2p": 51, "O 2p": 44, "the rest": 4}}, "ground_state": {"method": "r²SCAN", "program": "our DFT code", "energy_above_hull_meV_per_atom": 636, "magnetic_order": "none"}, "notes_on_the_results": {"notes": ["The highest energy at which K 3p holds most of the states is −10.54 eV, and the next band begins 0.75 eV above that."]}, "run_times": {"this_property": ["Our DFT code, r²SCAN single point with density of states (36 atoms, 72 k-points, 420-point k-mesh for the density of states): 67 s on 16 vCPUs (AMD EPYC)."]}}